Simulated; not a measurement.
{"formula": "MgScRhO4", "space_group": "Imma", "property": "dielectric response", "method": {"name": "r²SCAN perturbation theory, at 0 K", "program": "dft", "known_error": "In our tests against measurements, in r²SCAN, electronic permittivities under 5, in transition metals' compounds, were typically 10% off (4 crystals), and static ones under 20 were 4% off (85, mostly measured at room temperature)."}, "notes": ["In our tests on crystals that have gaps under 1.5 eV and no Pb or Bi, the electronic permittivity was up to 40% off.", "The indices and the reflectance, at normal incidence, hold well below the gap and above the vibrations, and the polarisability is by Clausius and Mossotti's relation. A single permittivity is a mean over directions, and the single index and the reflectance follow from the mean electronic permittivity. The principal indices are listed lowest first, and the birefringence is their spread.", "Tensors have x along a and y in the plane of a and b, and a Born tensor is that of the atom at its site's listed position, with a row for each direction of the field. An element's sites are numbered in the structure's order.", "The listed frequencies are harmonic, at Γ and transverse, with each degenerate set given once. Stability away from Γ wasn't calculated.", "The remaining notes are on the crystal's structure and ground state.", "In our tests on compounds of Rh, Ir, Pd, Pt or Au with oxygen or a halogen, the gap in r²SCAN was typically 30 to 50% narrower than HSE06's, which may itself be too wide."], "caution": "Some of these results are doubtful; see the notes after them.", "values": {"static_permittivity": 12.1, "electronic_permittivity": 4.78, "ionic_permittivity": 7.33, "refractive_index": 2.19, "principal_refractive_indices": [2.086, 2.148, 2.32], "birefringence": 0.233, "reflectance_below_the_gap": 0.139, "electronic_polarisability_Å3_per_formula_unit": 10.6, "static_permittivity_tensor": [[12.0, 0, 0], [0, 12.2, 0], [0, 0, 12.2]], "electronic_permittivity_tensor": [[4.35, 0, 0], [0, 5.38, 0], [0, 0, 4.61]], "born_charges_e": [{"site": "Mg", "mean": 2.26, "tensor": [[2.48, 0, 0], [0, 1.98, 0], [0, 0, 2.3]]}, {"site": "Sc", "mean": 3.83, "tensor": [[4.33, 0, 1.63], [0, 3.36, 0], [2.01, 0, 3.8]]}, {"site": "Rh", "mean": 1.96, "tensor": [[1.39, 0, 0], [0, 2.91, 0.13], [0, 0.25, 1.57]]}, {"site": "O1", "mean": -2.08, "tensor": [[-2.06, 0, 0], [0, -1.79, -0.35], [0, -0.14, -2.38]]}, {"site": "O2", "mean": -1.95, "tensor": [[-2.04, 0, -0.06], [0, -2.33, 0], [-0.27, 0, -1.46]]}], "infrared_active_frequencies_cm-1": [144, 153, 174, 175, 234, 241, 329, 339, 390, 402, 405, 417, 433, 433, 460, 486, 564, 570, 607, 622], "permittivity_that_each_adds": [0.6, 0.12, 0.25, 0.44, 0.57, 0.64, 0.57, 0.02, 0.2, 0.62, 0.51, 0.82, 0.41, 0.09, 0.16, 0.67, 0.18, 0.15, 0.26, 0.07], "other_optical_frequencies_cm-1": [161, 225, 272, 292, 310, 390, 390, 416, 434, 446, 458, 473, 513, 521, 525, 561, 574, 603, 647], "highest_polar_longitudinal_frequency_cm-1": 688}, "structure": {"cell": {"a": 6.171, "b": 6.168, "c": 8.376}, "sites": [["Mg", "4e", 0, 0.25, 0.6334], ["Sc", "4c", 0.25, 0.25, 0.25], ["Rh", "4a", 0, 0, 0], ["O", "8h", 0, 0.0215, 0.2471], ["O", "8i", 0.2249, 0.25, 0.9969]], "relaxed_in": "r²SCAN", "starting_structure": "a calculated one from the Alexandria database"}, "ground_state": {"method": "r²SCAN", "program": "dft", "energy_above_hull_meV_per_atom": 9, "magnetic_order": "none"}, "notes_on_the_results": {"notes": ["The k-mesh may be coarse for the vibrations. It wasn't refined further, since a small error in their forces would change the static permittivity by under 4%.", "The least direct gap is only 1.38 eV in r²SCAN, whose gaps are usually too narrow, so the electronic permittivity and the figures that grow with it may be too large. In our tests r²SCAN's ε∞ was 7% above measurement in GaAs, but 29% in Cu₂O, whose band edge has d states.", "Of the 7.33 that the ions add to the mean permittivity, 0.82 comes from the vibration at 417 cm⁻¹ (kinetic energy 82% O and 10% Rh), 0.67 from that at 486 cm⁻¹ (76% O and 22% Rh) and 0.64 from that at 241 cm⁻¹ (41% Mg, 32% Rh, 15% O and 13% Sc). The lowest vibration that adds 0.1 or more is at 144 cm⁻¹ (63% Rh and 25% O), and adds 0.60. The polar vibrations' mean frequency, weighted by what each adds and taken over inverse squares, is 265 cm⁻¹.", "The lowest optical vibration's kinetic energy is 63% Rh and 25% O, and the highest one's 98% O.", "The structure's symmetry forbids piezoelectricity."]}, "run_times": {"this_property": ["r²SCAN DFPT Γ-point phonons, permittivity and Born charges with their ground state (14 atoms, 5×5×5 k-mesh, further k-points of its own for the field's response): 36 s on 16 vCPUs (AMD EPYC)."]}}